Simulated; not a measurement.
{"formula": "Na2Y2PaS6", "space_group": "C2/m", "property": "magnetic ground state among collinear orders", "method": {"name": "r²SCAN+rVV10", "program": "dft", "known_error": "On compounds of Ce, Yb and the actinides in our tests, it told rightly whether a magnet has a net moment or is an antiferromagnet in 29 of 41, and gave moments to 30 of 43 that have no magnetic order. Its competing phases and elements may have used any of our builds. Put on one zero, their energies agreed within 0.13 meV per atom in nine of ten, but about one magnetic run in fifty ended in another state."}, "notes": ["The moments are spins alone, and a site's is that within a sphere whose radius is about 0.4 of its atom's shortest bond.", "The values with spin–orbit coupling rest on a further run, with no atom moved and the spins started along c. All the others leave it out.", "Few compounds of Pa have been made, so a missing competing phase is likelier than usual.", "A partly filled 5f shell has several states in r²SCAN, and a calculation can end in one that is up to 0.1 eV per atom above the lowest, with another gap and another ranking of the magnetic orders.", "The moments on protactinium are the spins alone, without the orbital moment, which opposes the spin and is usually as large or larger. The real moments on protactinium, and their order, may be quite different, or they may vanish.", "r²SCAN puts the filled 5f levels of protactinium too high and the empty ones too low, so the real gap may be much wider than r²SCAN's.", "With spin–orbit coupling a gap in r²SCAN+rVV10 is usually too narrow, so it needn't be nearer the real one than the gap without."], "caution": "Some of these results are doubtful; see the notes after them.", "structure": {"cell": {"a": 6.922, "b": 11.965, "c": 6.951, "beta": 109.38}, "sites": [["Na", "4g", 0, 0.1685, 0], ["Y", "4h", 0, 0.3346, 0.5], ["Pa", "2c", 0, 0, 0.5], ["S", "4i", 0.2531, 0, 0.2729], ["S", "8j", 0.2393, 0.1679, 0.7263]], "relaxed_in": "r²SCAN+rVV10", "starting_structure": "a calculated one from the Alexandria database"}, "values": {"magnetic_order": "ferromagnetic", "kind_of_order_is_decided_in_this_method": false, "net_moment_μB_per_formula_unit": 1.0, "magnetisation_T": 0.043, "site_moments_μB": {"Pa": 0.9}, "with_spin_orbit": {"sizes_of_spin_moments_μB": {"Pa": 0.81}, "net_spin_moment_μB_per_formula_unit": 0.93}, "without_it_on_the_same_k_points": {"sizes_of_spin_moments_μB": {"Pa": 0.9}, "net_spin_moment_μB_per_formula_unit": 1.0}, "list_of_orders": [{"order": "parallel spins", "energy_meV_per_magnetic_atom": 0}, {"order": "spins opposed in none of the Pa–Pa pairs at 6.91 Å and all at 6.95 Å", "energy_meV_per_magnetic_atom": 0.1}, {"order": "spins opposed in 2/3 of the Pa–Pa pairs at 6.91 Å and none at 6.95 Å", "energy_meV_per_magnetic_atom": 3.0}, {"order": "spins opposed in 2/3 of the Pa–Pa pairs at 6.91 Å and half at 6.95 Å", "energy_meV_per_magnetic_atom": 3.0}]}, "ground_state": {"method": "r²SCAN+rVV10", "program": "dft", "energy_above_hull_meV_per_atom": 46}, "notes_on_the_results": {"notes": ["By their coarse meshes of k-points, the list's energies can be several meV off.", "The magnetic order is undecided, since the lowest states are too close to rank with confidence. One of them has opposed spins and no net moment, and the values are for another.", "This is the lowest state found from eight collinear starts. The list's distances and energies, per Pa, are from rougher runs with fewer k-points, on the structure relaxed from parallel spins. With the full k-points, and relaxed only where that promised a gain, the best other state lies 0.1 meV per Pa higher. The gap depends on the order: in r²SCAN+rVV10 and on the same k-points, another state, with opposed spins and no net moment, has a gap that is 0.06 eV wider. The list leaves out further states, from +3.1 up."]}}